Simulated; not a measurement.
{"formula": "MgO", "space_group": "Fm-3m", "property": "a first look at the phonon spectrum and its stability", "method": {"name": "harmonic phonons in a learned potential, starting from the crystal as relaxed in r²SCAN", "program": "the learned potential PET-OMat", "settings": {"potential": "PET-OMat"}, "run_in": "PET-OMat", "by_quantity": ["standard entropy: PET-OMat, harmonic, on a structure that the potential relaxed and DFT didn't, at 298 K", "heat capacity: PET-OMat, harmonic, at constant volume, on a structure that the potential relaxed and DFT didn't, at 298 K", "highest phonon at Γ without LO–TO splitting: PET-OMat, harmonic, on a structure that the potential relaxed and DFT didn't"], "in_general": "The potential, and not DFT, relaxes the crystal. Force constants come from moving each atom in a supercell. A potential has no electric fields or spins, so the LO–TO splitting is missing. In PET-MAD, 14 of 217 non-magnetic crystals known at room temperature have imaginary modes, and nine in ten of the stable ones' entropies lie within 8% of measured ones (CRC Handbook; Robie and Hemingway, 1995). The potential gives the forces, and no DFT is run. Our own scripts relax the crystal, and find the force constants and frequencies at the calculated wavevectors. phonopy interpolates, and the scripts sum over its modes."}, "notes": ["Dispersion: every mode's frequency in cm⁻¹ along three lines from Γ, in the reciprocal axes of the conventional cell, up to the wave that doubles the primitive cell. A point with * is interpolated."], "structure": {"cell": {"a": 4.204}, "sites": [["Mg", "4a", 0, 0, 0], ["O", "4b", 0.5, 0.5, 0.5]], "relaxed_in": "r²SCAN", "starting_structure": "a measured one from the Crystallography Open Database"}, "values": {"has_no_imaginary_phonon_by_a_learned_potential": true, "lowest_optical_phonon_at_Γ_(negative_if_imaginary)_by_a_learned_potential_in_cm⁻¹": 370, "highest_phonon_at_Γ_without_the_LO_shift_by_a_learned_potential_in_cm⁻¹": 370, "lowest_phonon_among_the_waves_that_double_the_cell_(negative_if_imaginary)_by_a_learned_potential_in_cm⁻¹": 260, "most_imaginary_phonon_(negative_or_0_if_there_is_none)_by_a_learned_potential_in_cm⁻¹": 0, "top_of_the_phonon_spectrum_by_a_learned_potential_in_cm⁻¹": 673, "mean_phonon_frequency_by_a_learned_potential_in_cm⁻¹": 378, "ratio_of_the_lowest_phonon_gap's_upper_edge_to_its_lower_(1_if_there_is_no_gap)_by_a_learned_potential": 1, "zero-point_energy_by_a_learned_potential_in_meV_per_atom": 70.3, "vibrational_entropy_at_298_K_by_a_learned_potential_in_J/(K·mol_of_atoms)": 14.5, "harmonic_heat_capacity_at_298_K_by_a_learned_potential_in_J/(K·mol_of_atoms)": 18.9}, "notes_on_the_results": {"notes": ["Harmonic phonons in the learned potential PET-OMat, which learned PBE, from moving each atom in a supercell at least 14 Å across. The potential itself relaxed the crystal, to 9.64 Å³ per atom, and every value here is for that structure, which DFT didn't relax. The potential has no electric fields, so a polar insulator's LO–TO splitting is missing, and the top of its spectrum may be too low.", "Stability: no mode is imaginary at the wavevectors that were calculated, and the interpolation finds none between them, though it can miss a weak instability to a uniform strain.", "At Γ the optical modes are at 370 (×3) cm⁻¹. The whole spectrum's top is 673 cm⁻¹.", "On the zone's boundary, where a wave doubles the cell, the lowest mode at each point is 260 cm⁻¹ at L and 276 cm⁻¹ at X. The softest has 100% of its kinetic energy on Mg, and moves the atoms mostly across the wavevector. Mg moves furthest.", "The spectrum has no gap wider than 6 cm⁻¹.", "The mean frequency is 378 cm⁻¹. By element it is 331 for Mg and 425 for O. At 298 K the root-mean-square displacement along one axis is 0.065 Å for Mg and 0.065 Å for O.", "The zero-point energy is 70.3 meV per atom, and the vibrational free energy, with it, is 54 meV per atom at 298 K, −17 at 600 K and −166 at 1000 K. At 298 K the entropy is 14.5 and the heat capacity at constant volume 18.9 J/(K·mol of atoms), which is 76% of 3R. These leave out anharmonicity, thermal expansion and any part of the electrons or spins.", "Along (ζ, 0, 0), ζ = 0: 0 (×3), 370 (×3); ζ = 1/4*: 136 (×2), 164, 391 (×2), 562; ζ = 1/2: 209 (×2), 309, 397 (×2), 595; ζ = 3/4*: 258 (×2), 390, 415 (×2), 541; ζ = 1: 276 (×2), 399, 427 (×2), 530.", "Along (ζ, ζ, 0), ζ = 0: as above; ζ = 1/4: 138, 170, 251, 360, 386, 660; ζ = 1/2: 248, 304, 351, 395, 437, 564; ζ = 3/4: 277, 368, 376, 397, 470, 502; ζ = 1: 276 (×2), 399, 427 (×2), 530.", "Along (ζ, ζ, ζ), ζ = 0: as above; ζ = 1/8*: 102 (×2), 169, 375 (×2), 562; ζ = 1/4*: 179 (×2), 300, 372 (×2), 671; ζ = 3/8*: 234 (×2), 354 (×2), 448, 595; ζ = 1/2: 260 (×2), 343 (×2), 525, 552."]}, "run_times": {"this_calculation": ["The learned potential PET-OMat, relaxation, and finite-displacement phonons in a supercell (256 atoms, 12 displacements): 21 s on 4 vCPUs (AMD EPYC).", "phonopy, phonon spectrum and thermal properties from given force constants (2 atoms): 2 s on 4 vCPUs (AMD EPYC).", "phonopy, phonon dispersion from given force constants (2 atoms): 2 s on 4 vCPUs (AMD EPYC).", "Together these used 1.7 vCPU-minutes."]}}